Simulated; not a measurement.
{"formula": "NbWRhIr", "space_group": "I-4m2", "property": "plasma frequency and Fermi velocity", "method": {"name": "r²SCAN", "program": "The DFT code and BoltzTraP2 26.3.1", "known_error": "In our tests on 28 metals, its plasma frequencies missed the measured ones by 13% in the median and were mostly too high, most of all in the magnets Fe and FeSn, at 1.7 and 2.6 times the measured."}, "notes": ["BoltzTraP2 interpolated the bands from 301 irreducible k-points. The sums over the Fermi surface are at 300 K, without spin–orbit coupling. The plasma frequency is Drude's, unscreened. All electrons are taken to have one mean free path λ, which isn't calculated. Correlations that make electrons heavier are left out."], "structure": {"cell": {"a": 3.956, "c": 7.778}, "sites": [["Nb", "2a", 0, 0, 0], ["W", "2b", 0, 0, 0.5], ["Rh", "2c", 0, 0.5, 0.25], ["Ir", "2d", 0, 0.5, 0.75]], "relaxed_in": "r²SCAN", "starting_structure": "a calculated one from the Alexandria database"}, "values": {"plasma_frequency_eV": 7.41, "rms_fermi_velocity_1e5_m_per_s": 6.86, "resistivity_times_mean_free_path_1e-16_ohm_m2": 6.68, "lowest_plasma_frequency_eV": 6.69, "highest_plasma_frequency_eV": 7.75, "resistivity_times_mean_free_path_along_best_axis_1e-16_ohm_m2": 5.91, "resistivity_times_mean_free_path_along_worst_axis_1e-16_ohm_m2": 9.06}, "ground_state": {"method": "r²SCAN", "program": "dft", "energy_above_hull_meV_per_atom": 85, "magnetic_order": "none"}, "notes_on_the_results": {"notes": ["The plasma frequency is 7.75 eV in the ab plane and 6.69 along c, with a root mean square of 7.41. On their own k-mesh, these sums have 0.68 states per eV and atom at the Fermi level.", "The resistivity times λ is 5.91 × 10⁻¹⁶ Ω m² in the ab plane and 9.06 along c, with a harmonic mean of 6.68."]}, "run_times": {"this_property": ["r²SCAN single point with band energies, 3 runs (4 atoms, 800 k-points): from 12 s (bands at 114 k-points) to 26 s (bands at 320 k-points) on 4 vCPUs (Intel Xeon), summing to 55 s.", "BoltzTraP2, band interpolation and Boltzmann transport, 2 runs (4 atoms, 6 bands): 16 s (114 irreducible k-points) and 21 s (301 irreducible k-points) on 4 vCPUs (AMD EPYC).", "Together these used 6.1 vCPU-minutes."]}}